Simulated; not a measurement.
{"formula": "LaRhAs", "space_group": "I4_1md", "property": "electric field gradients and quadrupole couplings", "method": {"name": "r²SCAN", "program": "dft", "known_error": "In our tests on 74 crystals, 83 quadrupole couplings of various elements lay typically 10% from the measured ones, and within 25% four times in five, though small ones can be far off."}, "notes": ["The gradients are for atoms at rest. Vzz is the tensor's principal value of largest size. A coupling is the size of eQVzz/h, for the isotope's tabulated quadrupole moment Q (Stone, IAEA, INDC(NDS)-0833, 2021)."], "caution": "Some of these results are doubtful; see the notes after them.", "structure": {"cell": {"a": 4.197, "c": 15.003}, "sites": [["La", "4a", 0, 0, 0], ["Rh", "4a", 0, 0, 0.4154], ["As", "4a", 0, 0, 0.5801]], "relaxed_in": "r²SCAN", "starting_structure": "a measured one from the Crystallography Open Database"}, "values": {"sites": {"La": {"Vzz_1e21_V_per_m2": -2.67, "asymmetry": 0.94, "isotope": "139La", "quadrupole_coupling_size_MHz": 13.3, "highest_NQR_line_MHz": 2.57}, "Rh": {"Vzz_1e21_V_per_m2": 12.9, "asymmetry": 0.22}, "As": {"Vzz_1e21_V_per_m2": -1.78, "asymmetry": 0.56, "Vzz_axis": "at right angles to c", "isotope": "75As", "quadrupole_coupling_size_MHz": 13.4, "highest_NQR_line_MHz": 7.05}}}, "ground_state": {"method": "r²SCAN", "program": "dft", "energy_above_hull_meV_per_atom": 0, "magnetic_order": "none"}, "notes_on_the_results": {"notes": ["By Löwdin's projections, As's p orbital along the axis of Vzz holds 1.30 electrons, and the two across it 1.22 each on average. These counts move charge from anions to cations, so they compare only between sites with like neighbours, and to about 0.03 electron. So small an imbalance says little about the gradient.", "At La and Rh, a coarser mesh of k-points may change the gradient by up to a quarter, or by 0.04 × 10²¹ V/m² where it is small.", "Where the asymmetry is near 1, Vzz's sign and axis say little."]}, "run_times": {"this_property": ["r²SCAN single point with electric field gradients (6 atoms, 3,087 k-points): 11 s on 16 vCPUs (AMD EPYC).", "r²SCAN single point with electric field gradients (6 atoms, 1,728 k-points): 22 s on 4 vCPUs (AMD EPYC).", "r²SCAN single point (6 atoms, 800 k-points): 22 s on 4 vCPUs (AMD EPYC).", "Together these used 5.9 vCPU-minutes."]}}